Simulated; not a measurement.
{"formula": "Mo", "space_group": "Im-3m", "property": "dilute substitutional solute", "of": {"solute": "Pt"}, "method": {"name": "r²SCAN supercell, relaxed in a fixed cell and corrected for its strain", "program": "dft", "known_error": "In pure non-magnetic metals, plain r²SCAN missed 22 measured heats of solution by 0.13 eV on average and up to 0.5, 32 changes of volume by 0.6 Å³ and up to 3.8, with transition metals' the worst, and 18 bindings with a vacancy by 0.07 eV and up to 0.2, and all three heats at saturation were 0.3 to 0.7 eV too high."}, "notes": ["One atom of Pt took the place of one of Mo in a supercell of 54 atoms that repeats every 9.5 Å, and the atoms were relaxed in the fixed cell.", "No site between the atoms was calculated. Each relaxation kept its starting symmetry, so a lower form with less would have been missed. Zero-point motion and the entropy of vibrations are left out."], "values": {"replaces": "Mo", "heat_of_solution_from_its_element_eV": 0.35, "heat_of_solution_at_saturation_eV": 1.05, "change_of_volume_Å3_per_solute_atom": -0.3, "strongest_binding_with_a_neighbouring_vacancy_eV": 0.6}, "structure": {"cell": {"a": 3.151}, "sites": [["Mo", "2a", 0, 0, 0]], "relaxed_in": "r²SCAN", "starting_structure": "a measured one from the Crystallography Open Database"}, "ground_state": {"method": "r²SCAN", "program": "dft", "energy_above_hull_meV_per_atom": 0, "magnetic_order": "none"}, "notes_on_the_results": {"notes": ["Its heat of solution is 0.35 eV, counted from fcc Pt (space group Fm-3m). At saturation the heat is 1.05 eV, with a chemical potential, counted from the element at 0 K, of −0.70 eV for Pt, in equilibrium with solid MoPt from the Materials Project. The higher that is, the less dissolves.", "Relaxing moves the nearest atoms: 14 Mo by 0.01 Å outwards on average. By the cell's stress and the host's bulk modulus, each atom of Pt would shrink the crystal by 0.3 Å³, or 2% of a mean atom's volume. The Pt has next to no moment.", "Its binding energy with a vacancy of Mo at 2.73 Å is 0.60 eV, so they attract. There the Pt moves 0.11 Å towards the empty site. With other neighbours it is 0.11 eV for Mo at 3.15 Å. Each is counted from the solute and the vacancy in cells of their own, with every cell corrected for its strain."]}, "run_times": {"this_property": ["Choice of a supercell: 3 s on 16 vCPUs (Intel Xeon).", "r²SCAN single point, 3 runs (1 atom, 24×24×24 k-mesh): 4 to 5 s each on 4 vCPUs (AMD EPYC), summing to 14 s.", "r²SCAN single point, 10 runs: from 22 s (53 atoms, 3×3×3 k-mesh, spin-polarised) to 2.8 min (53 atoms, 256 k-points) on 16 vCPUs (AMD EPYC), summing to 11 min.", "r²SCAN relaxation in a fixed cell, 8 runs (3×3×3 k-mesh): from 12 s (54 atoms, 4 steps) to 51 s (53 atoms, 5 steps) on 16 vCPUs (AMD EPYC), summing to 3.7 min.", "Together these used 4.0 vCPU-hours.", "Its runs, timed or not, include those on the perfect crystal, but not any shared ones behind its elements' energies and its competing phases."]}}